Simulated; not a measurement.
{"formula": "MgTiO3", "space_group": "R-3", "property": "relaxed structure and ground state", "method": {"name": "optB86b-vdW", "program": "VASP 6.6.1", "in_general": "The crystal is relaxed with density functional theory in VASP, a plane-wave PAW code, using optB86b-vdW, a nonlocal van der Waals functional, with spin. DFT starts from a learned potential's guess (PET-MAD or PET-OMat) where that lies near the starting structure, and from the starting structure too where the guess goes far. A few collinear magnetic orders are tried wherever a moment survives, and the relaxation keeps the starting symmetry unless such an order lowers it. All this is at 0 K, for perfectly ordered crystals, without zero-point energy, spin–orbit coupling or a Hubbard U. VASP gives the energies, forces and stresses, and our own optimiser moves the atoms and the cell, with the stress corrected for the finite cutoff."}, "structure": {"cell": {"a": 5.069, "c": 13.915}, "sites": [["Mg", "6c", 0, 0, 0.1451], ["Ti", "6c", 0, 0, 0.3561], ["O", "18f", 0.0175, 0.3716, 0.92]], "relaxed_in": "optB86b-vdW", "starting_structure": "a measured one from the Crystallography Open Database", "before_relaxation": {"space_group": "R-3", "cell": {"a": 5.054, "c": 13.898}, "sites": [["Mg", "6c", 0, 0, 0.1444], ["Ti", "6c", 0, 0, 0.355], ["O", "18f", 0.0174, 0.3726, 0.9203]]}}, "values": {"volume_Å3_per_atom": 10.32, "density_g_per_cm3": 3.87, "formation_energy_eV_per_atom": -3.164, "band_gap_eV": 3.6, "least_direct_gap_eV": 3.61, "magnetic_order": "none"}, "measured": ["Measured at an unlisted temperature: a = 5.054 Å and c = 13.898 Å (Yamanaka, American Mineralogist, 2005; COD 9003758). The relaxed volume is 0.7% larger. In the measured cell, the relaxed fractional coordinates put every atom within 0.02 Å of its measured place."], "notes_on_the_results": {"notes": ["Relaxed MgTiO₃: space group R-3, 10 atoms in the primitive cell, 10.32 Å³ per atom, 3.87 g/cm³", "Neighbours: Mg has 6 O (3 at 2.05 and 3 at 2.16 Å) [MgO₆ octahedron, angles 77 to 102°]. Ti has 6 O (3 at 1.87 and 3 at 2.11 Å) [TiO₆ octahedron, uneven bonds, angles 79 to 103°]. O has 2 Ti at 1.87 and 2.11 Å and 2 Mg at 2.05 and 2.16 Å. The shortest Mg–Ti distance is 2.94 Å, Mg–Mg 2.99 Å and Ti–Ti 2.99 Å.", "Formation energy: −3.164 eV per atom, from hcp Mg (space group P6_3/mmc), ω-Ti (space group P6/mmm; optB86b-vdW puts this form 11 meV per atom lower than hcp Ti) and O₂ molecules.", "Magnetism: no moments survive from a start with parallel spins.", "Band gap (optB86b-vdW): 3.60 eV, indirect, from a point near k = (0.42, −0.4, 0.34) to a point near k = (0.17, 0.34, 0.43). At their nearest, the two edges' k-points lie 0.23 Å⁻¹ apart. The least direct gap is 3.61 eV, at a point near k = (0.02, 0.43, 0.32). Here k is in the reciprocal axes of the conventional cell."]}, "run_times": {"this_calculation": ["VASP, optB86b-vdW single point, 2 runs (10 atoms): 52 s (4×4×4 k-mesh, spin-polarised, light settings) and 63 s (6×6×6 k-mesh) on 16 vCPUs.", "The learned potential PET-OMat, finite-difference Hessian to precondition DFT's relaxation (10 atoms): 10 s on 4 vCPUs (AMD EPYC).", "VASP, optB86b-vdW relaxation (10 atoms, 4×4×4 k-mesh, 3 steps): 60 s on 16 vCPUs (AMD EPYC).", "VASP, optB86b-vdW single point with band energies (10 atoms, 98 k-points, bands at 156 k-points): 91 s on 16 vCPUs (AMD EPYC).", "Together these used 72 vCPU-minutes."]}}